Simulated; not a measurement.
{"formula": "Ni2PdCu6", "space_group": "P-6m2", "property": "optical response and colour of a metal", "method": {"name": "r²SCAN", "program": "dft", "known_error": "In our tests on 21 metals, its reflectance near 633 nm missed the measured one by 4 percentage points in the median, but by 19 to 28 in copper, TiN and AuAl₂, and in an earlier test by 38 in VN."}, "notes": ["The spectrum is that of independent particles, without local fields or spin–orbit coupling. The free electrons' damping isn't calculated, but taken as 0.1 eV. The transitions between bands are smeared by 0.1 eV, and their lifetimes, which would smooth peaks and dips, are left out.", "A reflectance is a flat surface's at normal incidence, and the colour is that of its mirror reflection in daylight. They and ε are means over polarisations. The film is free-standing and has that mean ε, and the sunlight is AM1.5G. The sphere is far smaller than the wavelength, and a value for a range is a mean over photon energy.", "r²SCAN puts the filled d bands of Cu too high, so any transitions from them begin too low, in a true metal by some tenths of an eV. These are the figures of the magnetic order that is given, and can change much with that order. The plasma energy and colour can be far off if the moments are false.", "The lowest plasmon is taken as the first energy at which ε₁ rises through zero with an ε₂ under 2, or under 5 if that zero is sharp."], "caution": "The crystal's structure or ground state is in some doubt; see the notes after the results.", "values": {"unscreened_plasma_energy_of_free_electrons_eV": 6.35, "least_unscreened_plasma_energy_over_polarisations_eV": 4.86, "polarisation_of_plasmon_and_onset": "across c", "lowest_plasmon_eV": null, "interband_onset_eV": null, "reflectance_percent": {"450 nm": 58, "550 nm": 65, "633 nm": 69, "650 nm": 70}, "permittivity_at_633_nm": {"ε1": -13, "ε2": 16}, "interband_ε2": {"0.5 eV": 82, "0.75 eV": 39, "1 eV": 30, "1.25 eV": 25, "1.5 eV": 22, "2 eV": 15, "3 eV": 9.4, "5 eV": 6.9}, "plasmonic_quality_−ε1/ε2_at_633_nm": 0.8, "colour_CIELAB": {"L*": 84, "a*": 1, "b*": 6, "C*": 6}, "sunlight_absorbed_by_an_opaque_piece_percent": 29, "daylight_through_a_10_nm_film_percent": 29, "width_of_hyperbolic_range_eV": 0.0, "absorption_of_a_small_sphere_in_water_um2_per_um3": {"400 to 700 nm": 20, "700 to 1350 nm": 3.9}, "mean_interband_ε2_from_800_to_2500_nm": 35}, "structure": {"cell": {"a": 2.545, "c": 19.01}, "sites": [["Ni", "2g", 0, 0, 0.3316], ["Pd", "1c", "1/3", "2/3", 0], ["Cu", "2g", 0, 0, 0.1176], ["Cu", "2h", "1/3", "2/3", 0.2254], ["Cu", "2h", "1/3", "2/3", 0.4372]], "relaxed_in": "r²SCAN", "starting_structure": "a calculated one from the Alexandria database"}, "ground_state": {"method": "r²SCAN", "program": "dft", "energy_above_hull_meV_per_atom": 120, "magnetic_order": "ferromagnetic", "kind_of_order_is_decided_in_this_method": false}, "notes_on_the_results": {"notes": ["The free electrons' plasma energy is 6.35 eV (7.0 across c and 4.9 along c). The plasmon is given for light polarised across c, where the crystal conducts best. That polarisation's ε₁ first rises through zero at 8.74 eV, but with an ε₂ of 2.4 that is too damped to count as a plasmon. With such a loss a zero counts only if its width is under a fifth of its energy, and this one's width is more than that energy. That polarisation has no plasmon up to 24 eV.", "Up to 8 eV, the mean ε₂ of the transitions between bands has a local peak of 6.9 at 5.0 eV. For light polarised across c, the ε₂ of the transitions between bands is already over 1 at 0.3 eV, the lowest energy that is looked at, so no onset is given.", "Between 0.5 and 5 eV, a small sphere of it in water absorbs with its most prominent peak at 4.28 eV, where its cross-section for each volume is 76 μm² per μm³ and ε is −1.9 + 5.6i for the polarisation that absorbs most. The sphere's plasmon needs ε₁ near −3.5 and a small ε₂.", "From 4.56 eV to 4.84 eV, ε₁ is negative for one polarisation and positive for another. But to count as hyperbolic it has to be larger in size than ε₂ in both, and no such range is 0.05 eV wide. Within that stretch it comes nearest at 4.68 eV, where ε is −0.50 + 5.7i across c and 0.51 + 6.1i along c.", "The remaining notes are on the crystal's structure and ground state.", "The magnetic order is undecided, since the lowest states are too close to rank with confidence. DFT often gives a metal weak moments that the real one lacks, so this one's may not be real."]}, "run_times": {"this_property": ["r²SCAN single point with independent-particle optics (9 atoms, 1,083 k-points, 140 bands, k·p interpolation between the k-points, spin-polarised): 9.5 min on 4 vCPUs (Intel Xeon)."]}}